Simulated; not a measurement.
{"formula": "Si2Se3S", "space_group": "Cm", "property": "relaxed structure and formation energy", "method": {"name": "r²SCAN+rVV10", "program": "dft", "known_error": "On crystals of molecules or chains in our tests, it missed measured formation enthalpies by 0.07 eV per atom and volumes by 3% on average. Its competing phases and elements may have used any of our builds. Put on one zero, their energies agreed within 0.13 meV per atom in nine of ten, but about one magnetic run in fifty ended in another state."}, "notes": ["A learned potential took the relaxation's first steps, and DFT finished it. No distortion of lower symmetry was looked for, except any that an order of spins or orbitals brings, so the crystal may be unstable against one.", "The hull is built from a list of measured and predicted phases of these elements, in the same method. Most of those were relaxed by a learned potential and then loosely by DFT, which in a few left the potential's cell as it was.", "A label such as Se1 counts that element's sites, in the structure's order.", "The formation energy is relative to diamond Si, trigonal Se and orthorhombic S₈.", "Our list of phases has no other structure of this formula, so none was compared.", "The gap in r²SCAN+rVV10 is typically 20 to 30% too narrow, by our tests."], "values": {"formation_energy_eV_per_atom": -0.55, "energy_above_hull_meV_per_atom": 17, "cohesive_energy_eV_per_atom": 4.02, "band_gap_eV": 2.26, "gap_is_direct": false, "least_direct_gap_eV": 2.49, "density_g_per_cm3": 3.31, "volume_Å3_per_atom": 27.2, "magnetic_order": "none", "dimensions_of_bonding": 1, "is_polar": true, "nearest_neighbours_Å": {"Si–S": 2.14, "Si–Se": 2.28}, "neighbours": {"Si": "1 S at 2.14 Å and 3 Se at 2.28 Å [SiSSe₃ tetrahedron, angles 100 to 117°]", "Se1": "2 Si at 2.28 Å (77° apart)", "Se2": "2 Si at 2.28 Å (80° apart)", "Se3": "2 Si at 2.28 Å (80° apart)", "S": "2 Si at 2.14 Å (83° apart)"}, "shortest_distances_of_other_pairs_Å": {"Si–Si": 2.84}, "lowest_mixture_of_other_formulas": [{"formula": "SiSe2", "space_group": "P2_1/c", "share_of_atoms": 0.75, "formation_energy_eV_per_atom": -0.504, "structure_is_by_analogy": true}, {"formula": "SiS2", "space_group": "P2_1/c", "share_of_atoms": 0.25, "formation_energy_eV_per_atom": -0.753, "structure_is_from": "the Materials Project"}], "energy_above_that_mixture_meV_per_atom": 17}, "structure": {"cell": {"a": 11.293, "b": 5.759, "c": 5.856, "beta": 121.02}, "sites": [["Si", "4b", 0, 0.2467, 0], ["Se", "2a", 0.1249, 0, 0.3472], ["Se", "2a", 0.3727, 0, 0.0863], ["Se", "2a", 0.6225, 0, 0.9012], ["S", "2a", 0.8865, 0, 0.6876]], "relaxed_in": "r²SCAN+rVV10", "before_relaxation": {"source": "a calculated one from the Open Quantum Materials Database", "space_group": "Cm", "cell": {"a": 12.152, "b": 5.827, "c": 6.111, "beta": 119.94}, "sites": [["Si", "4b", 0, 0.2468, 0], ["Se", "2a", 0.1189, 0, 0.3284], ["Se", "2a", 0.3794, 0, 0.0811], ["Se", "2a", 0.614, 0, 0.9013], ["S", "2a", 0.8933, 0, 0.7061]]}}, "notes_on_the_results": {"notes": ["Through its 3 Se and 1 S, Si shares edges with 2 Si.", "The strongest bonds, judged by their lengths, form chains, and the shortest contact between those is Se–Se at 3.75 Å.", "The SiSe₂ in the mixture lies 15 meV per atom below a measured form, which is in space group Ibam (COD 2107125).", "The SiS₂ in the mixture lies 7 meV per atom below a measured form, which is in space group Ibam (COD 1010272).", "No moments survive from a start with parallel spins.", "The band gap is indirect, from a point near k = (0.66, 0, −0.59) to the zone-boundary point k = (1, 0, 0). The least direct gap lies at the zone-boundary point k = (1, 0, 0). Here k is in the reciprocal axes of the conventional cell."]}, "run_times": {"relaxation_and_ground_state": ["The learned potential PET-MAD, first guess at the structure, which DFT may not use (6 atoms): 14 s on 4 vCPUs (Intel Xeon).", "r²SCAN+rVV10 single point (6 atoms, 60 k-points, spin-polarised): 13 s on 4 vCPUs (AMD EPYC).", "r²SCAN+rVV10 relaxation (6 atoms, 60 k-points, 10 steps): 26 s on 4 vCPUs (AMD EPYC).", "r²SCAN+rVV10 relaxation (6 atoms, 245 k-points, 2 steps): 8 s on 16 vCPUs (AMD EPYC).", "r²SCAN+rVV10 single point with band energies, 2 runs (6 atoms, 60 k-points): 9 s (bands at 15 k-points) and 17 s (bands at 118 k-points) on 4 vCPUs (AMD EPYC).", "Together these used 7.4 vCPU-minutes."]}}